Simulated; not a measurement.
{"formula": "Mg3TeSe2", "space_group": "Cc", "property": "point defect", "of": {"defect": "Li on Mg's site", "site": ["Mg", "4a", 0.0262, 0.239, 0.5018]}, "method": {"name": "r²SCAN+rVV10 supercell at one k-point, searched from several starting structures in PBEsol, corrected for its size, and set against HSE06's band edges", "program": "VASP 6.6.1, with our DFT code for the band edges and the permittivity, and pydefect 0.10.1 for the correction", "known_error": "Twenty-four acceptors' levels were 0.26 eV from measured ones on average, and mostly too deep, and localised holes were up to 0.8 eV too deep; formation energies were 0.5 eV off for Schottky and Frenkel pairs, nearly all in halides, and a like calculation of neutral oxygen vacancies was 0.8 eV off."}, "notes": ["The remaining notes are on the crystal's structure and ground state.", "The gap in r²SCAN+rVV10 is typically 20 to 30% too narrow, by our tests.", "With spin–orbit coupling a gap in r²SCAN+rVV10 is usually too narrow, so it needn't be nearer the real one than the gap without."], "caution": "Some of these results are doubtful; see the notes after them.", "structure": {"cell": {"a": 7.461, "b": 12.939, "c": 7.452, "beta": 109.3}, "sites": [["Mg", "4a", 0, 0.0824, 0], ["Mg", "4a", 0.0262, 0.239, 0.5018], ["Mg", "4a", 0.031, 0.4057, 0.0222], ["Te", "4a", 0.3934, 0.086, 0.1308], ["Se", "4a", 0.3928, 0.2544, 0.6339], ["Se", "4a", 0.3947, 0.4175, 0.1332]], "relaxed_in": "r²SCAN+rVV10", "starting_structure": "a calculated one from the Alexandria database"}, "values": {"host_band_gap_eV": 3.24, "stable_charges": [0, -1], "further_charges_may_be_stable": true, "transition_levels": [{"charges": "0/-1", "above_valence_band_eV": 1.1, "below_conduction_band_eV": 2.14, "kind": "hole localised at the defect"}], "formation_energy_with_fermi_level_at_valence_band_top_eV": {"0": 1.02, "-1": 2.12}, "formation_energy_with_fermi_level_in_mid_gap_eV": 0.49, "growth_for_these_energies": {"favours_the_defect": "most", "chemical_potentials_from_elements_at_0_K_eV": {"Li": -1.72, "Mg": -1.97}, "in_equilibrium_with": ["the phases into which the crystal would decompose, in its place", "solid MgTe from the Materials Project", "solid Li₂Te from the Materials Project", "solid MgTe₂ from the Materials Project"]}, "unpaired_electrons": {"0": 1, "-1": 0}, "capture_of_a_carrier": {"charge_before": 0, "captures": "electron", "zero_phonon_line_eV": 2.14, "relaxation_energy_eV": 0.66, "mean_phonon_energy_meV": 24, "huang_rhys_factor": 27.2, "classical_barrier_to_nonradiative_capture_eV": 0.84, "emission_peak_if_radiative_eV": 1.48, "emission_width_at_300_K_eV": 0.45}}, "ground_state": {"method": "r²SCAN+rVV10", "program": "our DFT code", "energy_above_hull_meV_per_atom": 27, "magnetic_order": "none"}, "notes_on_the_results": {"notes": ["Charges from +1 to −1 were calculated, in a supercell of 48 atoms whose images lie 11.4 Å apart. There, at one mean-value k-point, away from Γ, VASP relaxed ten defect structures with PBEsol, and then, with r²SCAN+rVV10, the best at each charge that the defect held. A relaxation stops, often at its first step in the second functional, once it is predicted to gain under 4 meV more in the first or 8 meV in the second, and that gain is counted. One that runs out of steps may have up to 50 meV left. The size correction (after Kumagai and Oba) uses a static permittivity of 6.9 to 7.0 by axis. Of three sites it is on the one that is lowest at a charge of −1, by 0.01 and 0.02 eV in PBEsol. Its other charges were started only there, and on another site its levels may differ.", "Aligned by the mean electrostatic potential, HSE06's valence-band top lies 0.30 eV below r²SCAN+rVV10's, and its conduction-band bottom 0.01 eV above r²SCAN+rVV10's, whose gap is 2.93 eV with the supercell's settings. These values leave out spin–orbit coupling, which narrows the ground state's gap by 0.13 eV. Unless it is said below, a deep level stays put while those edges move, so its depth changes by that edge's shift.", "At the level (0/−1) the hole is localised on a single Te (one with 1 Li and 3 Mg neighbours). Its energy is taken from the orbital that it empties, in the distorted cell with that orbital filled, since r²SCAN would spread it out, and moves with the valence-band top from r²SCAN to HSE06. It isn't known whether the defect can turn positive, since no starting structure put a second hole into the first one's distortion.", "At a charge of −1, it has 3 Se at 2.52 to 2.58 Å and 1 Te at 2.73 Å, where Mg had 3 Se at 2.59 Å and 1 Te at 2.77 Å. At a charge of 0 the defect has the localised hole. 65% of its orbital is on one Te, with 18% on another Te nearby. The first Te's bond to Li, of 2.73 Å, lengthens by 0.57 Å, and its 3 bonds to Mg, of 2.74 Å, lengthen by 0.08 Å. The Te moves 0.43 Å relative to those neighbours.", "These energies put the crystal 27 meV per atom above its competing phases of other formulas, which is within the functional's error, so it is taken as level with them, which narrows the chemical potentials' range or fixes them.", "At a charge of 0 the defect can capture an electron from the conduction-band bottom, which frees 2.14 eV. The atoms then move, by 5.8 amu^½ Å in mass-weighted distance, and give 0.66 eV to phonons, so the emission peaks at 1.48 eV. Of that relaxation, 0.13 eV is the correction for the cell's size, mostly for the ions' polarisation beyond it. The motion and its forces are only those within the cell. By the forces that set off that motion, the phonons' mean energy is 24 meV, and so the Huang–Rhys factor is 27. That makes the band 0.30 eV wide at half its height in the cold, and 0.45 eV at 300 K. The two states' parabolas cross 0.84 eV up, which is the classical barrier to capture without light. Any error in HSE06's gap passes into these energies. Stiff modes rule the phonons' mean energy, so the Huang–Rhys factor is a lower bound. In our tests in GaN, this method's emission peaks were 0.15 to 0.9 eV too low.", "By this method a hole also traps itself in the perfect crystal, by 0.22 eV, so no more than the rest of its depth binds it to the defect.", "With the Fermi level less than 1.13 eV below the conduction-band bottom its energy is below zero, so it would form until it had pushed the Fermi level back.", "Only the nearest neighbours are listed, so longer bonds may be left out. HSE06 often makes so wide a gap too narrow, by a few tenths of an eV or, in the widest, by over 2 eV, so levels may lie further from one edge or both than is given, and one just inside the true gap may be missed. The edges' error also passes into the formation energies of charged states, and of those with a shallow or localised carrier."]}, "run_times": {"this_property": ["Our DFT code, r²SCAN single point, 2 runs (12 atoms): 14 s (3×3×3 k-mesh) and 37 s (5×5×5 k-mesh) on 4 vCPUs (AMD EPYC).", "Our DFT code, r²SCAN single point with band energies (12 atoms, 3×3×3 k-mesh, bands at 77 k-points): 17 s on 16 vCPUs (AMD EPYC).", "Our DFT code, r²SCAN single point with band energies, 2 runs (12 atoms): 19 s (3×3×3 k-mesh, bands at 10 k-points) and 27 s (4×4×4 k-mesh, bands at 4 k-points) on 4 vCPUs (AMD EPYC).", "Our DFT code, HSE06 single point with band energies (12 atoms, 3×3×3 k-mesh, bands at 2 k-points): 2.1 min on 16 vCPUs (AMD EPYC).", "Our DFT code, r²SCAN DFPT Γ-point phonons, permittivity and Born charges with their ground state (12 atoms, 3×3×3 k-mesh, further k-points of its own for the field's response): 74 s on 16 vCPUs (AMD EPYC).", "pydefect, finite-size charge corrections, 16 runs: 2 to 4 s each on 4 vCPUs (AMD EPYC), summing to 45 s.", "Its runs, timed or not, include those on the perfect crystal, and any on an element, but not those behind its hull of competing phases."]}}